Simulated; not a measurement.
{"formula": "BaLaAgO3", "space_group": "P2_1/m", "property": "electric field gradients and quadrupole couplings", "method": {"name": "r²SCAN", "program": "dft", "known_error": "In our tests on 74 crystals, 83 quadrupole couplings of various elements lay typically 10% from the measured ones, and within 25% four times in five, though small ones can be far off."}, "notes": ["The gradients are for atoms at rest. Vzz is the tensor's principal value of largest size. A coupling is the size of eQVzz/h, for the isotope's tabulated quadrupole moment Q (Stone, IAEA, INDC(NDS)-0833, 2021). A site's number counts its element's sites in the structure's order.", "The remaining notes are on the crystal's structure and ground state.", "r²SCAN puts Cu's and Ag's filled d levels too high, so such a compound's gap is typically 0.8 to 1.5 eV too narrow, and can close."], "structure": {"cell": {"a": 7, "b": 3.85, "c": 9.408, "beta": 104.71}, "sites": [["Ag", "2e", 0.2066, 0.25, 0.0036], ["Ba", "2e", 0.4658, 0.25, 0.6853], ["La", "2e", 0.0314, 0.25, 0.3339], ["O", "2e", 0.151, 0.25, 0.7802], ["O", "2e", 0.299, 0.25, 0.2274], ["O", "2e", 0.799, 0.25, 0.5005]], "relaxed_in": "r²SCAN", "starting_structure": "a calculated one from the Alexandria database"}, "values": {"sites": {"Ag": {"Vzz_1e21_V_per_m2": -22.2, "asymmetry": 0.02}, "Ba": {"Vzz_1e21_V_per_m2": 20.2, "asymmetry": 0.62, "isotope": "137Ba", "quadrupole_coupling_size_MHz": 115, "highest_NQR_line_MHz": 61.3}, "La": {"Vzz_1e21_V_per_m2": 16.1, "asymmetry": 0.25, "Vzz_axis": "at 84° to its shortest bond (to O)", "isotope": "139La", "quadrupole_coupling_size_MHz": 80.3, "highest_NQR_line_MHz": 17.1}, "O1": {"Vzz_1e21_V_per_m2": 7.33, "asymmetry": 0.02, "isotope": "17O", "quadrupole_coupling_size_MHz": 4.53, "highest_NQR_line_MHz": 1.36}, "O2": {"Vzz_1e21_V_per_m2": 8.69, "asymmetry": 0.01, "isotope": "17O", "quadrupole_coupling_size_MHz": 5.38, "highest_NQR_line_MHz": 1.61}, "O3": {"Vzz_1e21_V_per_m2": -1.37, "asymmetry": 0.59, "isotope": "17O", "quadrupole_coupling_size_MHz": 0.847, "highest_NQR_line_MHz": 0.24}}}, "ground_state": {"method": "r²SCAN", "program": "dft", "energy_above_hull_meV_per_atom": 47, "magnetic_order": "none"}, "run_times": {"this_property": ["r²SCAN single point with electric field gradients (12 atoms, 150 k-points): 24 s on 4 vCPUs (AMD EPYC)."]}}